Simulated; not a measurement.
{"formula": "KCdPS4", "space_group": "P2_1/m", "property": "electric field gradients and quadrupole couplings", "method": {"name": "r²SCAN+rVV10", "program": "dft", "known_error": "In our tests on 74 crystals, 83 quadrupole couplings of various elements lay typically 10% from the measured ones, and within 25% four times in five, though small ones can be far off."}, "notes": ["The gradients are for atoms at rest. Vzz is the tensor's principal value of largest size. A coupling is the size of eQVzz/h, for the isotope's tabulated quadrupole moment Q (Stone, IAEA, INDC(NDS)-0833, 2021). A site's number counts its element's sites in the structure's order.", "The remaining notes are on the crystal's structure and ground state.", "The gap in r²SCAN+rVV10 is typically 20 to 30% too narrow, by our tests."], "values": {"sites": {"K": {"Vzz_1e21_V_per_m2": 0.93, "asymmetry": 0.12, "Vzz_axis": "at 60° to its shortest bond (to S)", "isotope": "39K", "quadrupole_coupling_size_MHz": 1.36, "highest_NQR_line_MHz": 0.683}, "Cd": {"Vzz_1e21_V_per_m2": -5.88, "asymmetry": 0.74}, "P": {"Vzz_1e21_V_per_m2": 0.32, "asymmetry": 0.62}, "S1": {"Vzz_1e21_V_per_m2": 17.8, "asymmetry": 0.46, "isotope": "33S", "quadrupole_coupling_size_MHz": 29.9, "highest_NQR_line_MHz": 15.5}, "S2": {"Vzz_1e21_V_per_m2": 18.2, "asymmetry": 0.25, "isotope": "33S", "quadrupole_coupling_size_MHz": 30.5, "highest_NQR_line_MHz": 15.4}, "S3": {"Vzz_1e21_V_per_m2": 16.9, "asymmetry": 0.1, "isotope": "33S", "quadrupole_coupling_size_MHz": 28.3, "highest_NQR_line_MHz": 14.2}}}, "structure": {"cell": {"a": 6.232, "b": 6.679, "c": 8.301, "beta": 107.14}, "sites": [["K", "2e", 0.2595, 0.25, 0.0647], ["Cd", "2e", 0.2296, 0.25, 0.5457], ["P", "2e", 0.7856, 0.25, 0.6744], ["S", "2e", 0.5813, 0.25, 0.433], ["S", "2e", 0.5979, 0.25, 0.8366], ["S", "4f", 0.0017, 0.0088, 0.7145]], "relaxed_in": "r²SCAN+rVV10", "starting_structure": "a calculated one from the Alexandria database"}, "ground_state": {"method": "r²SCAN+rVV10", "program": "dft", "energy_above_hull_meV_per_atom": 7, "magnetic_order": "none"}, "run_times": {"this_property": ["r²SCAN+rVV10 single point with electric field gradients (14 atoms, 120 k-points): 13 s on 16 vCPUs (Intel Xeon)."]}}